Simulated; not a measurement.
{"fragment": "CH2OH", "formula": "CH3O", "face": "Ru(10-11)", "about": "Part of a network of reactions for the thermal atomic layer deposition of Ru on itself. The slab was cut from the crystal at rev-vdW-DF2's lattice (a = 2.711, c = 4.276 Å), and is 6.5 Å thick, with its lowest 50% of atoms held. In rev-vdW-DF2 its surface energy is 10% above that of the lowest face that was tried, (0001). In rev-vdW-DF2's tests of this slab with Cl, CO and an adatom, a finer k-mesh than the energies' moved an energy of adsorption by up to 0.02 eV (1.0%), a wider cell (where the site was the same) by 0.008 eV (0.4%), and more held layers by 0.09 eV (4.8%), where the percentages are of those energies' mean size.", "method": "Plane-wave PAW DFT. rev-vdW-DF2 made the structures and vibrations, from starts that learned potentials proposed, and r²SCAN+rVV10, optB88-vdW and RPBE are single points on those structures. optB88-vdW is close kin to rev-vdW-DF2, so their agreement shows little, and RPBE has no dispersion, so it binds large fragments too weakly. A star marks what is adsorbed. Each fragment is alone in its cell on a clean face, where a film that grows is crowded and rough. Energies are electronic, with no zero-point energy unless they say so. The slab is Ru56, with its lowest 28 atoms held, in a cell of 0.93 nm² by 22.5 Å, with a dipole correction. Its k-mesh is 2×2 shifted for structures and 3×3 for energies, which are extrapolated from a Gaussian smearing of 0.2 eV. Each energy had a search for lower electronic states. rev-vdW-DF2's also tested for a magnet, and the other methods have spin only where it found one. Free molecules and solids were relaxed in rev-vdW-DF2 too, in cells and meshes of their own, and each method has one cutoff for them and the slab. Atoms count as bonded within 1.22 times the sum of their covalent radii plus 0.1 Å, and hollows of different stacking aren't told apart. Wavenumbers are with the slab held still, so by the reduced mass the stretch of a bond to one of its atoms is too low, by up to about half where that atom is much the lighter.", "search": "The learned potential PET-MAD relaxed 40 starts, which were made by docking it at random sites. It then tried 16 changes to the lowest. Another learned potential relaxed 96 more starts. DFT relaxed 5 of the proposed structures.", "known_errors": ["Against 9 binding energies of H, O and small molecules on Ru, Rh and Ir, derived from measurements, the mean absolute error was 0.33 eV (29% of the mean size) in rev-vdW-DF2, 0.49 (43%) in r²SCAN+rVV10, 0.33 (29%) in optB88-vdW and 0.29 (25%) in RPBE. In rev-vdW-DF2, all of them were too strong. RPBE's error is mostly that of NH₃ and two alkanes, which it binds too weakly or not at all. In rev-vdW-DF2, 7 differences between them of over 0.2 eV (0.61 on average) were 25% off, and 100% had the right sign. So rev-vdW-DF2 missed our pass mark (0.2 eV and 25%, with differences under 50% off and 85% right in sign). Trends between faces are barely tested. No measured case had a halogen, a precursor or a large ligand, or was on Mo or a compound.", "A random 75 early fragments were searched again, about three times as hard and from another seed. In rev-vdW-DF2 that found a state over 0.1 eV lower (3% of a mean formation energy) in 6 of them, by at most 0.8 eV. The larger ones among them had had about 50 to 65 starts on PET-MAD, where later ones have 112."], "formation_energy_eV": {"reaction": "CH4(g) + H2O(g) → CH2OH* + 1.5 H2(g)", "rev-vdW-DF2": 0.57, "r²SCAN+rVV10": 0.51, "optB88-vdW": 0.62, "RPBE": 1.49, "range": "0.98 eV, 123% of their mean size (0.11 eV without RPBE)", "signs": "agree"}, "in_rev-vdW-DF2": {"bonded": "C to 2 Ru; H to 1 Ru; O to 1 Ru", "bonds_to_the_slab_Å": {"C1–Ru(s)": [2.15, 2.35], "H2–Ru(s)": [2.0], "O4–Ru(s)": [2.21]}, "own_bonds_Å": {"C1–H2": 1.15, "C1–H3": 1.1, "C1–O4": 1.48, "O4–H5": 0.98}, "bader_charge_e": -0.26, "bader_charges_e": {"C1": 0.12, "H2": 0.01, "H3": 0.07, "O4": -1.0, "H5": 0.56}, "work_function_eV": {"clean": 5.2, "with_it": 4.69}, "d_band_centre_of_the_bonded_atoms_when_clean_eV": -1.38, "largest_move_of_a_slab_atom_Å": 0.07, "wavenumbers_cm-1": "135 167 241 310 439 525 594 805 1013 1182 1218 1380 2465 2952 3488", "poses_and_their_eV_above_it_on_the_structures_mesh": [["C to 2 Ru; H to 1 Ru; O to 1 Ru", 0.0], ["C to 2 Ru; H to 1 Ru; O to 1 Ru", 0.07], ["C to 1 Ru; O to 1 Ru", 0.2], ["C to 1 Ru; O to 1 Ru", 0.23], ["C to 2 Ru; O to 1 Ru", 0.25]], "structure_Å": "C1 0.00 0.00 1.68; H2 0.76 0.82 1.94; H3 -0.83 0.22 2.37; O4 0.70 -1.23 2.11; H5 0.01 -1.91 2.27; Ru(s) -0.94 -0.26 -0.23; Ru(s) 1.25 1.11 0.03; Ru(s) 1.29 -1.69 0.02"}, "run_times": ["a search for a fragment's poses with the learned potential PET-MAD (61 atoms): 174 s on 16 vCPUs (AMD EPYC).", "relaxations with a learned potential, and not DFT (61 atoms): 7 s on one shared H100.", "rev-vdW-DF2 relaxation of a slab, 6 runs (56 to 61 atoms): 27 to 267 s each on 16 vCPUs (AMD EPYC, Intel Xeon).", "rev-vdW-DF2 single point on a slab, with a search for lower electronic states, 3 runs (56 to 61 atoms): 19 to 218 s each on 16 vCPUs (AMD EPYC).", "r²SCAN+rVV10 single point on a slab, with a search for lower electronic states, 2 runs (56 to 61 atoms): 134 to 385 s each on 16 vCPUs (AMD EPYC, Intel Xeon).", "optB88-vdW single point on a slab, with a search for lower electronic states, 2 runs (56 to 61 atoms): 45 to 52 s each on 16 vCPUs (AMD EPYC, Intel Xeon).", "RPBE single point on a slab, with a search for lower electronic states, 2 runs (56 to 61 atoms): 31 to 65 s each on 16 vCPUs (AMD EPYC, Intel Xeon).", "rev-vdW-DF2 force constants of an adsorbate by finite differences in the DFT code (61 atoms): 920 s on 16 vCPUs (Intel Xeon)."]}